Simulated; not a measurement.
{"formula": "Ca2SnBi4", "space_group": "I4/mmm", "property": "relaxed structure and formation energy", "method": {"name": "r²SCAN+rVV10", "program": "dft"}, "notes": ["A learned potential took the relaxation's first steps, and DFT finished it. No distortion of lower symmetry was looked for, except any that an order of spins or orbitals brings, so the crystal may be unstable against one.", "The values with spin–orbit coupling rest on a further run, with no atom moved. All the others leave it out.", "The hull is built from a list of measured and predicted phases of these elements, in the same method. Most of those were relaxed by a learned potential and then loosely by DFT, which in a few left the potential's cell as it was.", "Without spin–orbit coupling, which lowers free atoms of Tl, Pb, Bi and Po, the cohesive energy is too high.", "The states at the Fermi level are averaged over about 0.1 eV.", "The formation energy is relative to fcc Ca, grey Sn and rhombohedral Bi.", "Our list of phases has no other structure of this formula, so none was compared."], "values": {"formation_energy_eV_per_atom": -0.469, "energy_above_hull_meV_per_atom": 81, "cohesive_energy_eV_per_atom": 3.05, "band_gap_eV": 0.0, "states_at_fermi_level_per_eV_per_atom": 0.45, "unenhanced_sommerfeld_coefficient_mJ_per_K2_per_mol_of_atoms": 1.05, "density_g_per_cm3": 7.75, "volume_Å3_per_atom": 31.66, "magnetic_order": "none", "formation_energy_with_spin_orbit_eV_per_atom": -0.461, "band_gap_with_spin_orbit_eV": 0.0, "states_at_fermi_level_with_spin_orbit_per_eV_per_atom": 0.45, "dimensions_of_bonding": 3, "is_polar": false, "nearest_neighbours_Å": {"Ca–Bi": 3.39, "Sn–Bi": 3.39}, "neighbours": {"Ca": "8 Bi at 3.39 Å and 2 Sn at 3.41 Å", "Sn": "8 Bi at 3.39 Å and 4 Ca at 3.41 Å", "Bi": "2 Sn at 3.39 Å, 4 Ca at 3.39 Å and 4 Bi at 3.41 Å"}, "lowest_mixture_of_other_formulas": [{"formula": "CaBi2", "space_group": "Cmcm", "share_of_atoms": 0.857, "formation_energy_eV_per_atom": -0.641, "structure_is_from": "the Materials Project"}, {"formula": "Sn", "share_of_atoms": 0.143}], "energy_above_that_mixture_meV_per_atom": 81}, "structure": {"cell": {"a": 6.815, "c": 9.542}, "sites": [["Ca", "4c", 0, 0.5, 0], ["Sn", "2a", 0, 0, 0], ["Bi", "8f", 0.25, 0.25, 0.25]], "relaxed_in": "r²SCAN+rVV10", "before_relaxation": {"source": "a calculated one from the Alexandria database", "space_group": "I4/mmm", "cell": {"a": 6.873, "c": 9.708}, "sites": [["Ca", "4c", 0, 0.5, 0], ["Sn", "2a", 0, 0, 0], ["Bi", "8f", 0.25, 0.25, 0.25]]}}, "notes_on_the_results": {"notes": ["No moments survive from a start with parallel spins."], "on_the_method": {"known_error": "On compounds with a large volume per atom in our tests, it missed measured formation enthalpies by 0.06 eV per atom and volumes by 1.7% on average. Its competing phases and elements may have used any of our builds. Put on one zero, their energies agreed within 0.13 meV per atom in nine of ten, but about one magnetic run in fifty ended in another state."}}, "run_times": {"relaxation_and_ground_state": ["The learned potential PET-MAD, first guess at the structure, which DFT may not use (7 atoms): 10 s on 4 vCPUs (AMD EPYC).", "r²SCAN+rVV10 single point, 4 runs (7 atoms): from 7 s (144 k-points, light settings) to 16 s (384 k-points) on 4 vCPUs (AMD EPYC), summing to 45 s.", "r²SCAN+rVV10 relaxation (7 atoms, 192 k-points, 4 steps): 9 s on 16 vCPUs (AMD EPYC).", "r²SCAN+rVV10 single point with band energies (7 atoms, 192 k-points, bands at 106 k-points): 9 s on 16 vCPUs (AMD EPYC).", "r²SCAN+rVV10 single point with density of states (7 atoms, 75 k-points, 600-point k-mesh for the density of states): 17 s on 4 vCPUs (AMD EPYC).", "r²SCAN+rVV10+SOC single point with density of states (7 atoms, 75 k-points, 600-point k-mesh for the density of states): 16 s on 16 vCPUs (AMD EPYC).", "Together these used 14 vCPU-minutes."]}}